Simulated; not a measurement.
{"formula": "Cs3LiCr2Br9", "space_group": "P-3m1", "property": "refractive index and optical absorption", "method": {"name": "r²SCAN+U+rVV10 by independent particles, moved to HSE06's gap, without excitons, local fields, phonons or spin–orbit coupling", "program": "dft", "known_error": "We have no test on magnets, and in our tests on 54 other crystals with direct gaps over 1.2 eV, it missed the refractive index measured below the gap by 3% on average."}, "notes": ["In a magnet one shift for all transitions is crude, and those within an ion's own shell, which colour many such crystals, are missing. Its magnetic order, with its orbitals, has less symmetry than the given structure, and so adds to any difference between polarisations. Domains, or warmth, would average that part out.", "HSE06 can hold up moments and open a false gap in a compound that is really a metal, as many with one d electron or a mixed valence are.", "The onsets share the error of HSE06's gap. In our tests on 44 magnetic insulators of 3d metals, HSE06 missed the measured gap, mostly an edge of absorption, by 0.7 eV on average, and was usually too wide.", "The remaining notes are on the crystal's structure and ground state.", "In our tests on five chlorides and bromides, the gap in r²SCAN with a U was up to 1.5 eV too narrow.", "r²SCAN+U+rVV10 can choose the wrong magnetic order, or give one to a crystal that really has none."], "caution": "Some of these results are doubtful; see the notes after them.", "structure": {"cell": {"a": 7.477, "c": 9.18}, "sites": [["Cs", "1a", 0, 0, 0], ["Cs", "2d", "1/3", "2/3", 0.3387], ["Li", "1b", 0, 0, 0.5], ["Cr", "2d", "1/3", "2/3", 0.8305], ["Br", "3e", 0.5, 0, 0], ["Br", "6i", 0.1708, 0.8292, 0.6755]], "relaxed_in": "r²SCAN+U+rVV10 (U = 1 eV on Cr)", "starting_structure": "a calculated one from the Alexandria database"}, "values": {"refractive_index_at_long_wavelengths": 2.88, "electronic_permittivity": 8.28, "refractive_index_at_589_nm": 1.99, "refractive_index_at_589_nm_by_polarisation": {"across c": 2.07, "along c": 1.8}, "birefringence_at_long_wavelengths": 1.498, "birefringence_at_589_nm": 1.013, "abbe_number": null, "onset_of_direct_absorption_at_1_per_μm_eV": 0.48, "onset_above_band_gap_eV": 0.1, "onset_of_direct_absorption_at_10_per_μm_eV": 0.6, "direct_absorption_at_589_nm_per_μm": 9.8, "efficiency_of_an_ideal_solar_cell_0.5_μm_thick_by_direct_absorption_percent": 8.7}, "ground_state": {"method": "r²SCAN+U+rVV10", "program": "dft", "energy_above_hull_meV_per_atom": 42, "magnetic_order": "ferromagnetic", "kind_of_order_is_decided_in_this_method": false}, "notes_on_the_results": {"notes": ["Every transition is moved up by 0.22 eV, which makes the least direct gap 0.47 eV, as in HSE06. The band gap in HSE06 is 0.38 eV, and without phonons nothing is absorbed between the two.", "The transition across r²SCAN+U+rVV10's least direct gap, at L, is weak: its Kane energy 2|p|²/m is 0.70 eV, as a mean over polarisations (0.74 across c and 0.61 along c). No transition at that point up to 3.0 eV higher has a mean Kane energy of 1 eV.", "Some polarisation reaches 1 per μm at 0.47 eV, and at 0.58 eV all of them do, a spread of 0.11 eV. By axis, it is first reached at 0.48 eV across c and 0.49 eV along c.", "Up to 7 eV, the mean ε₂, smoothed by 0.1 eV, has peaks of 9.9 at 0.7 eV, 1.6 at 2.2 eV, 1.2 at 4.0 eV and 2.8 at 5.2 eV.", "Light of 589 nm lies above the direct gap, so the index there is the real part of a complex one, which we haven't tested and which can change fast with the wavelength. The mean index doesn't rise from 656 nm to 486, where it is 1.91 and 1.73, so it has no Abbe number.", "Sunlight (AM1.5G) offers 67.1 mA/cm² above the band gap of 0.38 eV, of which a film 500 nm thick on a mirror, with no reflection at its front, absorbs 66.2 by direct transitions. With only the radiative loss of a perfect absorber with that gap, a film's efficiency would be 8.7%.", "The order of its spins splits polarisations that the given structure makes alike, so the spread of the onsets is unsure, and the birefringence may owe something to that order.", "Where absorption is strong near so narrow a direct gap, a small error in that gap changes the index greatly, even at long wavelengths. So the index, the permittivity and any birefringence may be far off.", "The remaining notes are on the crystal's structure and ground state.", "The magnetic order is undecided, since an order that lay near or below parallel spins in rougher runs has no final run on this structure.", "A distortion to a lower symmetry strains the crystal by up to 0.3% and shifts atoms by up to 0.08 Å, which is averaged out in the structure that is given."]}, "run_times": {"this_property": ["HSE06 single point with band energies, 3 runs (15 atoms, 3×3×3 k-mesh, spin-polarised): from 22 s (bands at 7 k-points) to 28 s (bands at 12 k-points) on 32 vCPUs (AMD EPYC), summing to 76 s.", "PBEsol+U single point, 2 runs (15 atoms, 8 k-points, spin-polarised): 5 to 6 s each on 4 vCPUs (AMD EPYC).", "PBEsol+U search for the lowest filling of the orbitals (15 atoms, 8 k-points, spin-polarised, light settings): 34 s on 4 vCPUs (AMD EPYC).", "r²SCAN+U+rVV10 single point with independent-particle optics (15 atoms, 100 k-points, 153 bands, k·p interpolation between the k-points, spin-polarised): 58 s on 16 vCPUs (AMD EPYC).", "r²SCAN+U+rVV10 single point with independent-particle optics (15 atoms, 100 k-points, 1 k-point for the optics, 30 empty bands, spin-polarised): 67 s on 16 vCPUs (AMD EPYC).", "Together these used 77 vCPU-minutes."]}}